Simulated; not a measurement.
{"formula": "Ca6PN", "space_group": "C2/m", "property": "electric field gradients and quadrupole couplings", "method": {"name": "r²SCAN+rVV10", "program": "dft", "known_error": "In our tests on 74 crystals, none a known magnet or with a U, 83 quadrupole couplings lay typically 10% from the measured ones, but small ones can be far off, and in four salts with nearly degenerate d orbitals Fe's Mössbauer splittings were mostly 1.6 to 3 times too large."}, "notes": ["The gradients are for atoms at rest. Vzz is the tensor's principal value of largest size. A coupling is the size of eQVzz/h, for the isotope's tabulated quadrupole moment Q (Stone, IAEA, INDC(NDS)-0833, 2021). A site's number counts its element's sites in the structure's order.", "The gradients are those of the magnetic state, whose order, uneven filling of the orbitals or slight distortion can give a site a gradient or an asymmetry that the structure's symmetry forbids. Where it makes a site's atoms differ, the largest is given. An NQR line leaves out the hyperfine field of that order, which would split it."], "caution": "Some of these results are doubtful; see the notes after them.", "structure": {"cell": {"a": 6.662, "b": 11.791, "c": 6.555, "beta": 106.77}, "sites": [["Ca", "4i", 0.2594, 0, 0.7224], ["Ca", "8j", 0.2132, 0.3526, 0.7323], ["P", "2a", 0, 0, 0], ["N", "2d", 0, 0.5, 0.5]], "relaxed_in": "r²SCAN+rVV10", "starting_structure": "a calculated one from the Alexandria database"}, "values": {"sites": {"Ca1": {"Vzz_1e21_V_per_m2": -7.48, "asymmetry": 0.04, "isotope": "43Ca", "quadrupole_coupling_size_MHz": 7.38, "highest_NQR_line_MHz": 1.58}, "Ca2": {"Vzz_1e21_V_per_m2": 3.56, "asymmetry": 0.08, "isotope": "43Ca", "quadrupole_coupling_size_MHz": 3.51, "highest_NQR_line_MHz": 0.751}, "P": {"Vzz_1e21_V_per_m2": -1.72, "asymmetry": 0.43}, "N": {"Vzz_1e21_V_per_m2": -0.2, "asymmetry": 0.41, "Vzz_axis": "at 84° to its shortest bond (to Ca)", "isotope": "14N", "quadrupole_coupling_size_MHz": 0.1, "highest_NQR_line_MHz": 0.085}}}, "ground_state": {"method": "r²SCAN+rVV10", "program": "dft", "energy_above_hull_meV_per_atom": 122, "magnetic_order": "ferromagnetic", "kind_of_order_is_decided_in_this_method": false}, "notes_on_the_results": {"notes": ["At N, a coarser mesh of k-points changes the gradient by 6%.", "By Löwdin's projections, N's p orbital along the axis of Vzz holds 1.46 electrons, and the two across it 1.46 each on average. These counts move charge from anions to cations, so they compare only between sites with like neighbours, and to about 0.03 electron. In our tests an imbalance of under 0.2 electron followed the gradient poorly.", "At Ca1, Ca2 and P, a coarser mesh of k-points may change the gradient by up to a quarter, or by 0.04 × 10²¹ V/m² where it is small.", "The remaining notes are on the crystal's structure and ground state.", "The magnetic order is undecided, since a rougher run with opposed spins, which are slight within the atomic spheres, ended near or below parallel spins and wasn't followed up. DFT often gives a metal weak moments that the real one lacks, so this one's may not be real."]}, "run_times": {"this_property": ["r²SCAN+rVV10 single point with electric field gradients, 2 runs (8 atoms, spin-polarised): 3.6 min (840 k-points) and 4.7 min (1,617 k-points) on 16 vCPUs (Intel Xeon).", "r²SCAN+rVV10 single point (8 atoms, 420 k-points, spin-polarised): 93 s on 16 vCPUs (Intel Xeon).", "Together these used 2.6 vCPU-hours."]}}